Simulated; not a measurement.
{"formula": "Pd5SiBi", "space_group": "P4/mmm", "property": "plasma frequency and Fermi velocity", "method": {"name": "r²SCAN", "program": "The DFT code and BoltzTraP2 26.3.1", "known_error": "In our tests on 28 metals, its plasma frequencies missed the measured ones by 13% in the median and were mostly too high, most of all in the magnets Fe and FeSn, at 1.7 and 2.6 times the measured."}, "notes": ["BoltzTraP2 interpolated the bands from 405 irreducible k-points. The sums over the Fermi surface are at 300 K, without spin–orbit coupling. The plasma frequency is Drude's, unscreened. All electrons are taken to have one mean free path λ, which isn't calculated. Correlations that make electrons heavier are left out."], "structure": {"cell": {"a": 4.004, "c": 7.156}, "sites": [["Pd", "1a", 0, 0, 0], ["Pd", "4i", 0, 0.5, 0.3041], ["Si", "1b", 0, 0, 0.5], ["Bi", "1c", 0.5, 0.5, 0]], "relaxed_in": "r²SCAN", "starting_structure": "a calculated one, made by putting other elements into a structure from the Materials Project or the Crystallography Open Database and relaxing it with the learned potential PET-OMat"}, "values": {"plasma_frequency_eV": 4.3, "rms_fermi_velocity_1e5_m_per_s": 5.53, "resistivity_times_mean_free_path_1e-16_ohm_m2": 15.6, "lowest_plasma_frequency_eV": 4.18, "highest_plasma_frequency_eV": 4.36, "resistivity_times_mean_free_path_along_best_axis_1e-16_ohm_m2": 14.9, "resistivity_times_mean_free_path_along_worst_axis_1e-16_ohm_m2": 17.2}, "ground_state": {"method": "r²SCAN", "program": "dft", "energy_above_hull_meV_per_atom": 3, "magnetic_order": "none"}, "notes_on_the_results": {"notes": ["The plasma frequency is 4.36 eV in the ab plane and 4.18 along c, with a root mean square of 4.30. On their own k-mesh, these sums have 0.38 states per eV and atom at the Fermi level.", "The resistivity times λ is 14.9 × 10⁻¹⁶ Ω m² in the ab plane and 17.2 along c, with a harmonic mean of 15.6."]}, "run_times": {"this_property": ["r²SCAN single point with band energies, 2 runs (7 atoms, 384 k-points): 14 s (bands at 75 k-points) and 14 s (bands at 175 k-points) on 4 vCPUs (AMD EPYC).", "r²SCAN single point with band energies, 3 runs (7 atoms, 384 k-points): from 10 s (bands at 405 k-points) to 12 s (bands at 320 k-points) on 16 vCPUs (AMD EPYC), summing to 33 s.", "BoltzTraP2, band interpolation and Boltzmann transport, 3 runs (7 atoms, 4 bands): from 8 s (75 irreducible k-points) to 8 s (405 irreducible k-points) on 4 vCPUs (AMD EPYC), summing to 24 s.", "Together these used 12 vCPU-minutes."]}}